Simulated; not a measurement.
{"formula": "K3NaVCl6", "space_group": "R-3c", "property": "band gap", "method": {"name": "HSE06, without phonons or spin–orbit coupling", "program": "dft", "known_error": "In our tests on 44 magnetic insulators of 3d metals, HSE06 missed the measured gap, mostly an edge of absorption, by 0.7 eV on average, and was usually too wide."}, "notes": ["Excitations within a partly filled d shell can absorb light far below this gap.", "Coordinates of k are in the reciprocal axes of the conventional cell.", "The remaining notes are on the crystal's structure and ground state.", "r²SCAN+U+rVV10 can choose the wrong magnetic order, or give one to a crystal that really has none."], "values": {"band_gap_eV": 4.45, "gap_type": "indirect", "valence_top_at": "zone-boundary point k = (0.5, 0.5, 0)", "conduction_bottom_at": "Γ", "least_direct_gap_eV": 4.48, "least_direct_gap_at": "Γ", "sizes_of_the_largest_moments_within_atomic_spheres_μB": {"V": 2.5}}, "structure": {"cell": {"a": 11.872, "c": 13.723}, "sites": [["K", "18e", 0.3786, 0, 0.25], ["Na", "6a", 0, 0, 0.25], ["V", "6b", 0, 0, 0], ["Cl", "36f", 0.028, 0.1819, 0.391]], "relaxed_in": "r²SCAN+U+rVV10 (U = 1 eV on V)", "starting_structure": "a guess, made by putting other elements into another crystal's structure, and relaxing or resizing it with learned potentials"}, "ground_state": {"method": "r²SCAN+U+rVV10", "program": "dft", "energy_above_hull_meV_per_atom": 0, "band_gap_eV": 3.53, "magnetic_order": "antiferromagnetic"}, "run_times": {"this_property": ["HSE06 single point with band energies (22 atoms, 3×3×3 k-mesh, bands at 3 k-points, spin-polarised): 2.5 min on 16 vCPUs (Intel Xeon)."]}}